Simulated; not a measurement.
{"formula": "K5V3Cl12", "space_group": "P-62m", "property": "magnetic ordering temperature, exchange couplings and magnons", "method": {"name": "r²SCAN linear response, with a classical Monte Carlo", "program": "The DFT code and UppASD 6.0.2"}, "notes": ["These values belong to the calculated collinear order, which may well not be the real one, and another order would have others.", "The spins are turned slightly, with all the electrons free to relax, and the energy is mapped on E = −Σ J e·e over pairs of unit vectors, so a positive J favours parallel spins.", "The response leaves out the U with which the crystal was relaxed.", "The Curie–Weiss temperature is much rougher than an ordering temperature, and can have the wrong sign where couplings compete.", "A coupling's neighbours are the number of such pairs that an atom of its first site has, on average.", "The remaining notes are on the crystal's structure and ground state.", "r²SCAN+U+rVV10 can choose the wrong magnetic order, or give one to a crystal that really has none."], "caution": "Some of these results are doubtful; see the notes after them.", "values": {"curie_temperature_K": 15, "mean_field_temperature_K": 90, "curie_weiss_temperature_K": 90, "model_keeps_the_order": true, "magnon_bandwidth_meV": 36, "spin_wave_stiffness_meV_Å2": 11, "exchange_stiffness_pJ_per_m": 0.07, "mean_spins_with_what_they_induce_μB": {"V": 2.67}, "chief_couplings": [{"pair": "V–V", "distance_Å": 3.8, "neighbours": 2, "J_meV": 11.8}, {"pair": "V–V", "distance_Å": 7.12, "neighbours": 2, "J_meV": 0.06}, {"pair": "V–V", "distance_Å": 7.61, "neighbours": 2, "J_meV": -0.35}, {"pair": "V–V", "distance_Å": 8.14, "neighbours": 8, "J_meV": 0.01}]}, "structure": {"cell": {"a": 12.415, "c": 3.805}, "sites": [["K", "2c", "1/3", "2/3", 0], ["K", "3f", 0.2834, 0, 0], ["V", "3g", 0.6689, 0, 0.5], ["Cl", "3f", 0.5384, 0, 0], ["Cl", "3f", 0.803, 0, 0], ["Cl", "6k", 0.2145, 0.4411, 0.5]], "relaxed_in": "r²SCAN+U+rVV10 (U = 1 eV on V)", "starting_structure": "a calculated one from the Alexandria database"}, "ground_state": {"method": "r²SCAN+U+rVV10", "program": "dft", "energy_above_hull_meV_per_atom": 15, "magnetic_order": "ferromagnetic", "kind_of_order_is_decided_in_this_method": false}, "notes_on_the_results": {"notes": ["An oxide or a halide without a gap is often a false metal, whose couplings can be far from the real crystal's.", "In this calculation it is a metal.", "All of one atom's couplings add up to: V +23.4 meV. The model fades them out between 12 and 24 Å, and each sum is of the faded ones, though the chief couplings are given whole.", "In the model this order is stable against every small turn, so no spiral, canting or other order lies lower.", "The magnons are from linear spin-wave theory without anisotropy. Their stiffness is the geometric mean of three principal values that run from 3.3 to 120 meV Å². The higher magnons would be broadened by the electrons' spin flips.", "The response is on a k-mesh of 208 points, with a smearing of 0.1 eV.", "A metal's distant couplings converge slowly. In our test on 142 metals of up to 16 atoms, by the force theorem, a k-mesh 1.5 times as fine, with the couplings faded out by 36 Å, changed the mean-field temperature by a median 1%. It changed those stiffnesses and magnon speeds that we would give as values by a median 3%, and one in ten by over 14%, and it reversed the order's stability against small turns in 9 of the metals.", "The remaining notes are on the crystal's structure and ground state.", "The magnetic order is undecided, since the lowest states are too close to rank with confidence.", "The crystal comes out as a metal with its U, which suits insulators: a U favours moments, and an order of charges or orbitals that would open a gap can be missed."]}, "run_times": {"this_property": ["r²SCAN single point (20 atoms, 63 k-points, spin-polarised, light settings): 1.9 min on 4 vCPUs (Intel Xeon).", "r²SCAN single point with exchange couplings (20 atoms, 208 k-points, spin-polarised): 9.3 min on 16 vCPUs (Intel Xeon).", "UppASD, classical Heisenberg Monte Carlo temperature scan with the model's ground state and spin waves (3 spins and 504 couplings per cell, supercells of some thousands of spins): 2.2 min on 2 vCPUs (AMD EPYC).", "Together these used 2.7 vCPU-hours."]}}